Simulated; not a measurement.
{"formula": "NpIr2P2", "space_group": "P4/nmm", "property": "Mössbauer parameters", "of": {"nucleus": "193Ir"}, "method": {"name": "r²SCAN", "program": "dft", "known_error": "These runs use the DFT code's usual PAW data, as the ground state did."}, "notes": ["The hyperfine field rests on the calculated magnetic order, leaves out its orbital and dipolar parts, which can be as large, and isn't given as a value. It has hardly been tested at this nucleus, and may be several times off.", "Spin–orbit coupling is left out, which can move the gradients at and beside Np and Ir. In our tests it moved some heavy elements' by next to nothing, and Bi's in Bi₂Se₃ by over half.", "The gradients are those of the magnetic state, whose order, uneven filling of the orbitals or slight distortion can give a site a gradient or an asymmetry that the structure's symmetry forbids.", "The remaining notes are on the crystal's structure and ground state.", "A partly filled 5f shell has several states in r²SCAN, and a calculation can end in one that is up to 0.1 eV per atom above the lowest, with another gap and another ranking of the magnetic orders. In our tests, r²SCAN's volumes for metals with moments on uranium, plutonium or americium ran from 6% too small to 15% too large.", "The ground state's moments on neptunium are the spins alone, without the orbital moments that spin–orbit coupling brings. The real moments on neptunium, and their order, may be quite different, and in many such metals they vanish.", "DFT can miss strong correlation in the 5f bands of neptunium, so the real states at the Fermi level may be quite different.", "r²SCAN can give a metal moments that are too large, or that the real one lacks, and can choose the wrong order."], "caution": "Some of these results are doubtful; see the notes after them.", "structure": {"origin_choice": 2, "cell": {"a": 4.13, "c": 9.572}, "sites": [["Np", "2c", 0.25, 0.25, 0.2572], ["Ir", "2a", 0.75, 0.25, 0], ["Ir", "2c", 0.25, 0.25, 0.6137], ["P", "2b", 0.75, 0.25, 0.5], ["P", "2c", 0.25, 0.25, 0.8595]], "relaxed_in": "r²SCAN", "starting_structure": "a calculated one from the Alexandria database"}, "values": {"sites": {"Ir1": {"isomer_shift_mm_per_s": -0.97, "quadrupole_splitting_mm_per_s": -3.74, "Vzz_1e21_V_per_m2": -24.3, "asymmetry": 0.03, "Vzz_axis": "along c", "contact_hyperfine_field_T": null}, "Ir2": {"isomer_shift_mm_per_s": 0.71, "quadrupole_splitting_mm_per_s": -0.52, "Vzz_1e21_V_per_m2": -3.29, "asymmetry": 0.39, "Vzz_axis": "along c (towards a neighbouring P)", "contact_hyperfine_field_T": null}}, "mean_isomer_shift_mm_per_s": -0.13}, "ground_state": {"method": "r²SCAN", "program": "dft", "energy_above_hull_meV_per_atom": 0, "magnetic_order": "antiferromagnetic"}, "notes_on_the_results": {"notes": ["The parameters are for atoms at rest. Velocities are for the γ ray of 73 keV. The splitting has the sign of eQVzz, for the ground level's tabulated quadrupole moment Q of +751 mb (Stone, IAEA, INDC(NDS)-0833, 2021). A site's number counts its element's sites in the structure's order.", "At Ir1 the calculation gives a contact hyperfine field of zero.", "At Ir2, a coarser mesh of k-points changes the quadrupole splitting by 0.04 mm/s.", "At Ir2 the calculation gives a contact hyperfine field of size 6.9 T.", "By Löwdin's projections in the DFT code, Ir1's d orbitals hold 8.00 electrons, and dxy + dx²−y² − (dxz + dyz)/2 − dz² is −0.15, with z along the axis of Vzz; Ir2's d orbitals hold 7.99 electrons, and dxy + dx²−y² − (dxz + dyz)/2 − dz² is −0.12, with z along the axis of Vzz. These counts move charge from anions to cations, so they compare only between sites with like neighbours, and to about 0.03 electron. A positive imbalance makes Vzz more positive, but uneven p orbitals, which aren't counted, often outweigh it.", "The isomer shift is against Ir metal, from the density at the nucleus by a straight line that is fitted to the measured shifts of 7 sites. So few sites make the known error itself unsure, and five of them are complex ions, which we calculated in salts of our own choice."]}, "run_times": {"this_property": ["r²SCAN single point with electric field gradients (20 atoms, 560 k-points, spin-polarised): 2.5 min on 16 vCPUs (Intel Xeon).", "r²SCAN single point with electric field gradients on a coarser k-mesh as a check (20 atoms, 280 k-points, spin-polarised): 84 s on 16 vCPUs (Intel Xeon).", "r²SCAN single point (20 atoms, 280 k-points, spin-polarised): 83 s on 16 vCPUs (Intel Xeon).", "Together these used 85 vCPU-minutes."]}}